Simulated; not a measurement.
{"formula": "Mg15In4Al", "space_group": "P4/mmm", "property": "relaxed structure and formation energy", "method": {"name": "r²SCAN", "program": "dft", "known_error": "On alloys and other crystals with few anions or none in our tests, it missed measured formation enthalpies by 0.05 eV per atom and volumes by 1.5% on average. Its competing phases and elements may have used any of our builds. Put on one zero, their energies agreed within 0.13 meV per atom in nine of ten, but about one magnetic run in fifty ended in another state."}, "notes": ["A learned potential took the relaxation's first steps, and DFT finished it. No distortion of lower symmetry was looked for, except any that an order of spins or orbitals brings, so the crystal may be unstable against one.", "The hull is built from a list of measured and predicted phases of these elements, in the same method. Most of those were relaxed by a learned potential and then loosely by DFT, which in a few left the potential's cell as it was.", "The states at the Fermi level are averaged over about 0.1 eV.", "A label such as Mg1 counts that element's sites, in the structure's order.", "The formation energy is relative to hcp Mg, tetragonal In and fcc Al.", "Our list of phases has no other structure of this formula, so none was compared."], "structure": {"cell": {"a": 4.44, "c": 22.216}, "sites": [["Mg", "1a", 0, 0, 0], ["Mg", "2e", 0, 0.5, 0.5], ["Mg", "2g", 0, 0, 0.1972], ["Mg", "2g", 0, 0, 0.3992], ["Mg", "4i", 0, 0.5, 0.0957], ["Mg", "4i", 0, 0.5, 0.2982], ["In", "2h", 0.5, 0.5, 0.1974], ["In", "2h", 0.5, 0.5, 0.3991], ["Al", "1c", 0.5, 0.5, 0]], "relaxed_in": "r²SCAN", "before_relaxation": {"source": "a calculated one from the Alexandria database", "space_group": "P4/mmm", "cell": {"a": 4.533, "c": 21.789}, "sites": [["Mg", "1a", 0, 0, 0], ["Mg", "2e", 0, 0.5, 0.5], ["Mg", "2g", 0, 0, 0.1969], ["Mg", "2g", 0, 0, 0.3994], ["Mg", "4i", 0, 0.5, 0.0952], ["Mg", "4i", 0, 0.5, 0.2983], ["In", "2h", 0.5, 0.5, 0.1974], ["In", "2h", 0.5, 0.5, 0.3993], ["Al", "1c", 0.5, 0.5, 0]]}}, "values": {"formation_energy_eV_per_atom": -0.084, "energy_above_hull_meV_per_atom": 7, "cohesive_energy_eV_per_atom": 2.03, "band_gap_eV": 0.0, "states_at_fermi_level_per_eV_per_atom": 0.39, "unenhanced_sommerfeld_coefficient_mJ_per_K2_per_mol_of_atoms": 0.92, "density_g_per_cm3": 3.23, "volume_Å3_per_atom": 21.9, "magnetic_order": "none", "dimensions_of_bonding": 3, "is_polar": false, "nearest_neighbours_Å": {"Mg–Al": 3.07, "Mg–Mg": 3.07, "Mg–In": 3.14}, "neighbours": {"Mg1": "8 Mg at 3.07 Å and 4 Al at 3.14 Å [cuboctahedron]", "Mg2, Mg3, Mg4 and Mg6": "8 Mg at 3.14 to 3.16 Å and 4 In at 3.14 to 3.15 Å [cuboctahedron]", "Mg5": "8 Mg (2 at 3.07, 4 at 3.14 and 2 at 3.16 Å), 2 Al at 3.07 Å and 2 In at 3.17 Å [cuboctahedron]", "In1 and In2": "12 Mg at 3.14 to 3.17 Å [cuboctahedron]", "Al": "12 Mg (8 at 3.07 and 4 at 3.14 Å) [cuboctahedron]"}, "lowest_mixture_of_other_formulas": [{"formula": "Mg3In", "space_group": "Pm-3m", "share_of_atoms": 0.8, "formation_energy_eV_per_atom": -0.111, "structure_is_from": "the Materials Project"}, {"formula": "Mg3Al2", "space_group": "P4_132", "share_of_atoms": 0.125, "formation_energy_eV_per_atom": -0.018, "structure_is_from": "OQMD"}, {"formula": "Mg", "share_of_atoms": 0.075}], "energy_above_that_mixture_meV_per_atom": 7}, "notes_on_the_results": {"notes": ["The relaxed crystal is itself among the listed phases, one from Alexandria.", "No moments survive from a start with parallel spins."]}, "run_times": {"relaxation_and_ground_state": ["The learned potential PET-MAD, first guess at the structure, which DFT may not use (20 atoms): 12 s on 4 vCPUs (AMD EPYC).", "r²SCAN single point, 3 runs (20 atoms): from 12 s (72 k-points, light settings) to 20 s (72 k-points, spin-polarised, light settings) on 4 vCPUs (AMD EPYC), summing to 49 s.", "r²SCAN relaxation, 3 runs (20 atoms): from 9 s (98 k-points, 3 steps) to 18 s (484 k-points, 4 steps) on 16 vCPUs (AMD EPYC), summing to 37 s.", "r²SCAN single point with band energies (20 atoms, 98 k-points, bands at 75 k-points): 16 s on 16 vCPUs (AMD EPYC).", "Together these used 18 vCPU-minutes."]}}